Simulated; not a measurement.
{"formula": "SiC", "space_group": "P6_3mc", "property": "a dopant's or impurity's charge states, levels and formation energy", "of": {"defect": "interstitial As"}, "series": ["Guests between the atoms in SiC (P6_3mc)", "As between the atoms in different crystals"], "results": {"r²SCAN": {"method": {"name": "r²SCAN supercell at one k-point, searched from several starting structures in PBEsol, corrected for its size, and set against HSE06's band edges, with the energies of the states that are stable or nearly so from a larger supercell of 184 atoms", "program": "VASP 6.6.1 for the supercells and the alignment of the band edges, and our DFT code for the host's permittivities, gap in HSE06 and competing phases, with our own scripts for the search, the relaxations and the size correction", "known_error": "As it's run here, against 10 measured levels of interstitials (all in Si or Ge), this method was 0.08 eV off on average, or 7% of the gap (18% at worst), where guessing mid-gap is 27% off. Any that it didn't find in the gap (2) count as at its edge. That passed our mark. The tests of the method as it's run here weren't blind: the calculation, and our rules for which values count, were refined after results on those cases had been seen, though nothing was fitted to them. Formation energies were checked only for 8 interstitial 3d metals in Si, and were 0.43 eV (16%) from measured ones on average, and mostly too low.", "formation_energies": "They are VASP's, all raised by 0.01 eV, which is our DFT code's difference from it on single points at a charge of +1, each with its own elements. That is because VASP's PAW files here are lighter. At a charge of +5 the shifted energy still lies about 0.11 eV above our DFT code's."}, "values": {"host_band_gap_in_HSE06_eV": 3.14, "stable_charges": null, "transition_levels": [{"charges": "+5/+3", "above_valence_band_eV": null, "below_conduction_band_eV": null}, {"charges": "+3/+2", "above_valence_band_eV": null, "below_conduction_band_eV": null}, {"charges": "+2/+1", "above_valence_band_eV": 1.16, "below_conduction_band_eV": 1.98}, {"charges": "+1/0", "above_valence_band_eV": 2.38, "below_conduction_band_eV": 0.76}, {"charges": "0/-1", "above_valence_band_eV": 2.72, "below_conduction_band_eV": 0.42}], "formation_energy_with_fermi_level_at_valence_band_top_eV": {"+4": 5.88, "+3": null, "+2": 6.47, "+1": 7.63, "0": 10.01, "-1": 12.73}, "formation_energy_with_fermi_level_in_mid_gap_eV": 9.2, "growth_for_these_energies": {"favours_the_defect": "most", "chemical_potentials_from_elements_at_0_K_eV": {"As": 0.0}, "in_equilibrium_with": ["elemental As"]}, "unpaired_electrons": {"+5": 0, "+3": 0, "+2": 1, "+1": 2, "0": 1, "-1": 0}, "capture_of_a_carrier": {"charge_before": 2, "captures": "electron", "zero_phonon_line_eV": 1.98, "relaxation_energy_eV": 0.4, "mean_phonon_energy_meV": 118, "huang_rhys_factor": 3.3, "classical_barrier_to_nonradiative_capture_eV": 1.59, "emission_peak_if_radiative_eV": 1.59, "emission_width_at_300_K_eV": 0.51}}, "bader_charges": {"method": "Bader's partition of r²SCAN's density in our DFT code, on VASP's structures and spins, in units of e. They are usually much smaller than formal charges.", "by_the_cell's_charge": {"+5": {"guest": 1.49, "nearest_neighbours": [{"element": "C", "count": 4, "mean_charge": -2.38, "in_the_perfect_crystal": -2.89}]}, "+2": {"guest": -2.0, "nearest_neighbours": [{"element": "Si", "count": 4, "mean_charge": 2.84, "in_the_perfect_crystal": 2.89}]}, "+1": {"guest": -2.01, "nearest_neighbours": [{"element": "Si", "count": 4, "mean_charge": 2.84, "in_the_perfect_crystal": 2.89}]}, "0": {"guest": -2.02, "nearest_neighbours": [{"element": "Si", "count": 4, "mean_charge": 2.83, "in_the_perfect_crystal": 2.89}]}, "−1": {"guest": -2.03, "nearest_neighbours": [{"element": "Si", "count": 4, "mean_charge": 2.82, "in_the_perfect_crystal": 2.89}]}}}, "second_code": {"method": "Our DFT code repeated the stable states in r²SCAN as single points on VASP's structures and spins, with its own PAW files and its own energies of the elements. It then searched each for a lower electronic state, with the spin free and the atoms held. The structures, the band edges, any change in a larger supercell and any hydrogen-like estimate are taken from the first calculation, so those aren't checked.", "levels_above_valence_band": {"(+2/+1)": {"VASP_eV": 1.16, "dft_eV": 1.18, "difference_as_percent_of_the_gap": 0.7}, "(+1/0)": {"VASP_eV": 2.38, "dft_eV": 2.35, "difference_as_percent_of_the_gap": -0.8}, "(0/−1)": {"VASP_eV": 2.72, "dft_eV": 2.69, "difference_as_percent_of_the_gap": -1.1}}, "formation_energy_from_the_elements_in_mid_gap": {"VASP_eV": 9.2, "dft_eV": 9.2, "difference_as_percent": 0.1}, "search_by_charge": {"+5": "It found no state more than 0.05 eV lower.", "+2": "It found no state more than 0.05 eV lower.", "+1": "It found no state more than 0.05 eV lower.", "0": "It found no state more than 0.05 eV lower.", "−1": "It found no state more than 0.05 eV lower."}}, "g0w0": {"method": "Our DFT code ran G₀W₀ from r²SCAN, without spin–orbit coupling, on the host's own cell, with a k-mesh of 6×6×2, and on the defect's closed shells, with the supercell's 96 sites and one k-point. A closed shell's quasiparticle gives the level with the atoms held, and our own code corrects that for the cell's size, taking its charge as a point. VASP's energy of the relaxation that follows is added where an electron leaves, and subtracted where one arrives. A level that takes several electrons at once is the mean of its steps. These levels weren't converged in the cell's size or checked against measurements, and a d or f level can depend strongly on the functional from which G₀W₀ starts.", "host's_gap_eV": 3.47, "levels": {"(0/−1)": {"r²SCAN's_level_as_percent_of_HSE06's_gap": 87, "G₀W₀'s_level_above_its_valence_band_eV": 2.82, "as_percent_of_its_gap": 81, "steps": [{"from_charge": -1, "to_charge": 0, "G₀W₀'s_level_with_the_atoms_held_eV": 2.66, "r²SCAN's_relaxation_energy_eV": 0.17, "change_in_a_larger_supercell_eV": -0.01}]}}}}, "HSE06": {"method": {"name": "HSE06 supercell at one k-point, with the atoms relaxed from where r²SCAN left them after a search in PBEsol, and corrected for its size, with r²SCAN's changes of energy in a larger supercell of 184 atoms", "program": "Our DFT code, after the semilocal runs in VASP 6.6.1, with our own scripts for the search, the relaxations and the size correction", "known_error": "As it's run here, against 9 measured levels of interstitials (all in Si or Ge), this method was 0.13 eV off on average, or 12% of the gap (28% at worst), where guessing mid-gap is 26% off. Any that it didn't find in the gap (2) count as at its edge. That missed our pass mark, since it lacked over a fifth of the levels. It gave no value for 1 more. The tests of the method as it's run here weren't blind: the calculation, and our rules for which values count, were refined after results on those cases had been seen, though nothing was fitted to them."}, "values": {"host_band_gap_eV": 3.14, "stable_charges": null, "transition_levels": [{"charges": "+5/+2", "above_valence_band_eV": null, "below_conduction_band_eV": null}, {"charges": "+2/+1", "above_valence_band_eV": 1.08, "below_conduction_band_eV": 2.05}, {"charges": "+1/0", "above_valence_band_eV": 2.23, "below_conduction_band_eV": 0.91}, {"charges": "0/-1", "above_valence_band_eV": 2.53, "below_conduction_band_eV": 0.61}], "capture_of_a_carrier": {"charge_before": 2, "captures": "electron", "zero_phonon_line_eV": 2.05, "relaxation_energy_eV": 0.45, "mean_phonon_energy_meV": 118, "huang_rhys_factor": 3.8, "classical_barrier_to_nonradiative_capture_eV": 1.45, "emission_peak_if_radiative_eV": 1.61, "emission_width_at_300_K_eV": 0.54}}}, "DD-RSH-CAM": {"method": {"name": "DD-RSH-CAM supercell at one k-point, with the atoms relaxed from where r²SCAN left them after a search in PBEsol, and corrected for its size, with r²SCAN's changes of energy in a larger supercell of 184 atoms", "program": "Our DFT code, after the semilocal runs in VASP 6.6.1, with our own scripts for the search, the relaxations and the size correction", "known_error": "As it's run here, against 9 measured levels of interstitials (all in Si or Ge), this method was 0.23 eV off on average, or 20% of the gap (54% at worst), and mostly too high, where guessing mid-gap is 26% off. Any that it didn't find in the gap (2) count as at its edge. That missed our pass mark, since it lacked over a fifth of the levels. It gave no value for 1 more. The tests of the method as it's run here weren't blind: the calculation, and our rules for which values count, were refined after results on those cases had been seen, though nothing was fitted to them."}, "values": {"host_band_gap_eV": 3.34, "stable_charges": null, "transition_levels": [{"charges": "+5/+2", "above_valence_band_eV": null, "below_conduction_band_eV": null}, {"charges": "+2/+1", "above_valence_band_eV": 1.24, "below_conduction_band_eV": 2.1}, {"charges": "+1/0", "above_valence_band_eV": 2.38, "below_conduction_band_eV": 0.96}, {"charges": "0/-1", "above_valence_band_eV": 2.69, "below_conduction_band_eV": 0.65}], "capture_of_a_carrier": {"charge_before": 2, "captures": "electron", "zero_phonon_line_eV": 2.1, "relaxation_energy_eV": 0.43, "mean_phonon_energy_meV": 118, "huang_rhys_factor": 3.6, "classical_barrier_to_nonradiative_capture_eV": 1.63, "emission_peak_if_radiative_eV": 1.67, "emission_width_at_300_K_eV": 0.54}}}}, "formation_energy_from_the_elements_in_mid_gap": {"about": "The guest comes from its element at 0 K, and any atom that it replaces returns to its own, so no compound limits their chemical potentials. The Fermi level is in the middle of HSE06's gap, and each method has its own lowest charge there. The elements have r²SCAN's structures and magnetic orders in each method, but for weak moments and moves worth under 0.05 eV, and any change that r²SCAN found in a larger supercell is added in each. Unless it's noted otherwise, the r²SCAN and rev-vdW-DF2 values are VASP's, shifted by our DFT code's difference from it on single points in r²SCAN. The HSE06 value comes from the same code and supercells as its levels, with no dispersion forces. The rev-vdW-DF2 value comes from single points in VASP on r²SCAN's structures and spins, at each charge within 0.5 eV of the lowest in r²SCAN. HSE06's and rev-vdW-DF2's formation energies haven't been checked against measurements.", "r²SCAN": {"program": "VASP, shifted towards our DFT code", "charge": 1, "energy_eV": 9.2}, "HSE06": {"no_value": "It isn't settled in this method."}, "rev-vdW-DF2": {"program": "VASP, shifted towards our DFT code", "charge": 1, "energy_eV": 9.49}, "agreement": {"on_the_sign": "they agree", "spread_eV": 0.29, "spread_as_percent_of_the_mean_size": 3}}, "explaining_quantities": {"about": "These are for the first supercell, and the charges that came out stable, except those whose energy is only an estimate. Each functional relaxes from the last one's structure, and stops once it's predicted to gain under 8 meV more (16 in r²SCAN, after its first step), so distances may be a few hundredths of an Å off its own minimum, or still the last one's. One k-point can split bonds that should be equal, by as much as 6% for a soft centre in a narrow gap, and so a splitting of that size doesn't show a real distortion. A guest's move off its site may be false too. Orbitals are Kohn–Sham ones at the supercell's one k-point, which misses the band edges, and count from that functional's own valence-band top with no correction for the cell's charge, so they aren't transition levels. The nearest atoms needn't all be bonded.", "host_band_edges_on_r²SCAN's_structure_with_the_mean_potentials_aligned": {"r²SCAN": {"valence_band_top_eV": 0.0, "conduction_band_bottom_eV": 2.61}, "HSE06": {"valence_band_top_eV": -0.48, "conduction_band_bottom_eV": 2.66}}, "host_static_permittivity_in_r²SCAN_principal_values": [9.8, 9.8, 10.4], "r²SCAN": {"moments_and_shares": "within VASP's atomic spheres", "by_charge": {"+5": {"is_settled": false, "nearest_atoms_Å": {"C": [1.91, 1.92, 1.92, 1.93]}, "largest_move_of_a_host_atom_Å": 3.79, "the_cell's_moment_μB": 0, "highest_filled_orbital": {"eV": -0.23, "percent_on_the_guest": 0}, "lowest_empty_orbital": {"eV": 2.44, "percent_on_the_guest": 4}}, "+2": {"is_settled": false, "nearest_atoms_Å": {"Si": [2.18, 2.19, 2.2, 2.21]}, "largest_move_of_a_host_atom_Å": 3.04, "the_cell's_moment_μB": 1, "moment_on_the_guest_μB": 0.0, "highest_filled_orbital": {"eV": 0.51, "percent_on_the_guest": 1}, "lowest_empty_orbital": {"eV": 1.31, "percent_on_the_guest": 0}}, "+1": {"is_settled": false, "nearest_atoms_Å": {"Si": [2.18, 2.2, 2.2, 2.21]}, "largest_move_of_a_host_atom_Å": 3.02, "the_cell's_moment_μB": 2, "moment_on_the_guest_μB": 0.0, "highest_filled_orbital": {"eV": 0.98, "percent_on_the_guest": 0}, "lowest_empty_orbital": {"eV": 2.25, "percent_on_the_guest": 2}}, "0": {"is_settled": false, "nearest_atoms_Å": {"Si": [2.18, 2.19, 2.19, 2.21]}, "largest_move_of_a_host_atom_Å": 3.01, "the_cell's_moment_μB": 1, "moment_on_the_guest_μB": 0.0, "highest_filled_orbital": {"eV": 1.86, "percent_on_the_guest": 2}, "lowest_empty_orbital": {"eV": 2.73, "percent_on_the_guest": 1}}, "-1": {"is_settled": false, "nearest_atoms_Å": {"Si": [2.19, 2.19, 2.19, 2.2]}, "largest_move_of_a_host_atom_Å": 2.87, "the_cell's_moment_μB": 0, "highest_filled_orbital": {"eV": 2.0, "percent_on_the_guest": 4}, "lowest_empty_orbital": {"eV": 2.97, "percent_on_the_guest": 3}}}}, "HSE06": {"moments_and_shares": "Hirshfeld's and Voronoi's, in our DFT code", "by_charge": {"+5": {"is_settled": false, "nearest_atoms_Å": {"C": [1.9, 1.91, 1.91, 1.92]}, "largest_move_of_a_host_atom_Å": 3.78, "the_cell's_moment_μB": 0, "highest_filled_orbital": {"eV": -0.23, "percent_on_the_guest": 0}, "lowest_empty_orbital": {"eV": 3.0, "percent_on_the_guest": 2}}, "+2": {"is_settled": false, "nearest_atoms_Å": {"Si": [2.2, 2.2, 2.22, 2.23]}, "largest_move_of_a_host_atom_Å": 3.04, "the_cell's_moment_μB": 1, "moment_on_the_guest_μB": 0.02, "highest_filled_orbital": {"eV": 0.52, "percent_on_the_guest": 1}, "lowest_empty_orbital": {"eV": 2.08, "percent_on_the_guest": 0}}, "+1": {"is_settled": false, "nearest_atoms_Å": {"Si": [2.2, 2.21, 2.21, 2.22]}, "largest_move_of_a_host_atom_Å": 3.02, "the_cell's_moment_μB": 2, "moment_on_the_guest_μB": 0.03, "highest_filled_orbital": {"eV": 1.0, "percent_on_the_guest": 0}, "lowest_empty_orbital": {"eV": 2.81, "percent_on_the_guest": 2}}, "0": {"is_settled": false, "nearest_atoms_Å": {"Si": [2.19, 2.2, 2.21, 2.23]}, "largest_move_of_a_host_atom_Å": 3.0, "the_cell's_moment_μB": 1, "moment_on_the_guest_μB": 0.0, "highest_filled_orbital": {"eV": 1.91, "percent_on_the_guest": 2}, "lowest_empty_orbital": {"eV": 3.28, "percent_on_the_guest": 1}}, "-1": {"is_settled": false, "nearest_atoms_Å": {"Si": [2.2, 2.21, 2.21, 2.22]}, "largest_move_of_a_host_atom_Å": 2.86, "the_cell's_moment_μB": 0, "highest_filled_orbital": {"eV": 2.08, "percent_on_the_guest": 4}, "lowest_empty_orbital": {"eV": 3.5, "percent_on_the_guest": 1}}}}, "DD-RSH-CAM": {"moments_and_shares": "Hirshfeld's and Voronoi's, in our DFT code", "by_charge": {"+5": {"is_settled": false, "nearest_atoms_Å": {"C": [1.9, 1.91, 1.91, 1.92]}, "largest_move_of_a_host_atom_Å": 3.78, "the_cell's_moment_μB": 0, "highest_filled_orbital": {"eV": -0.24, "percent_on_the_guest": 0}, "lowest_empty_orbital": {"eV": 3.22, "percent_on_the_guest": 2}}, "+2": {"is_settled": false, "nearest_atoms_Å": {"Si": [2.2, 2.2, 2.22, 2.23]}, "largest_move_of_a_host_atom_Å": 3.04, "the_cell's_moment_μB": 1, "moment_on_the_guest_μB": 0.02, "highest_filled_orbital": {"eV": 0.53, "percent_on_the_guest": 2}, "lowest_empty_orbital": {"eV": 2.37, "percent_on_the_guest": 0}}, "+1": {"is_settled": false, "nearest_atoms_Å": {"Si": [2.21, 2.21, 2.22, 2.23]}, "largest_move_of_a_host_atom_Å": 3.02, "the_cell's_moment_μB": 2, "moment_on_the_guest_μB": 0.03, "highest_filled_orbital": {"eV": 0.99, "percent_on_the_guest": 0}, "lowest_empty_orbital": {"eV": 3.08, "percent_on_the_guest": 2}}, "0": {"is_settled": false, "nearest_atoms_Å": {"Si": [2.2, 2.21, 2.21, 2.23]}, "largest_move_of_a_host_atom_Å": 3.01, "the_cell's_moment_μB": 1, "moment_on_the_guest_μB": 0.0, "highest_filled_orbital": {"eV": 1.92, "percent_on_the_guest": 2}, "lowest_empty_orbital": {"eV": 3.53, "percent_on_the_guest": 1}}, "-1": {"is_settled": false, "nearest_atoms_Å": {"Si": [2.21, 2.21, 2.21, 2.22], "C": [2.75]}, "largest_move_of_a_host_atom_Å": 2.86, "the_cell's_moment_μB": 0, "highest_filled_orbital": {"eV": 2.08, "percent_on_the_guest": 4}, "lowest_empty_orbital": {"eV": 3.71, "percent_on_the_guest": 1}}}}}, "structure": {"host": {"relaxed_in": "r²SCAN", "relaxed_by": "our DFT code", "cell": {"a": 3.078, "c": 10.077}, "sites": [["Si", "2a", 0, 0, 0], ["Si", "2b", "1/3", "2/3", 0.2501], ["C", "2a", 0, 0, 0.1874], ["C", "2b", "1/3", "2/3", 0.4381]], "starting_structure": "a calculated one from the Alexandria database"}, "defect_in_r²SCAN": {"supercell_vectors_Å": [[0.0, 0.0, 10.077], [9.233, 5.331, 0.0], [0.0, 10.662, 0.0]], "the_16_nearest_atoms_from_the_guest_by_charge_Å": {"+5, not settled": [["C", 1.56, 0.9, -0.64], ["C", -1.55, 0.92, -0.65], ["C", 0.02, -1.8, -0.66], ["C", 0.02, 0.02, 1.93], ["Si", 3.07, -0.04, 0.0], ["Si", 1.5, 2.69, 0.0], ["Si", 1.54, 0.89, -2.56], ["Si", 1.57, -2.69, 0.0], ["Si", -3.12, 0.15, -0.13], ["Si", -1.55, 2.71, 0.0], ["Si", -1.43, -2.77, -0.13], ["Si", 1.57, -0.9, 2.55], ["Si", 0.0, 1.81, 2.55], ["Si", -1.54, 0.9, -2.57], ["Si", 0.01, -1.78, -2.57], ["Si", -1.43, -0.82, 2.66]], "+2, not settled": [["Si", 0.3, -1.95, 0.92], ["Si", -1.76, 1.1, 0.71], ["Si", 0.02, 0.07, -2.2], ["Si", 1.8, 1.06, 0.71], ["C", -1.86, -2.27, -0.37], ["C", -1.55, 0.98, 2.55], ["C", 0.01, -1.73, -2.63], ["C", 1.68, -2.67, -0.01], ["C", -1.54, 2.77, -0.01], ["C", 1.6, 2.74, -0.02], ["C", -1.55, 0.98, -2.59], ["C", 1.61, 0.98, 2.56], ["C", -3.17, 0.18, -0.03], ["C", 3.18, 0.08, -0.01], ["C", 1.59, 0.98, -2.58], ["C", 0.08, -1.72, 2.68]], "+1, not settled": [["Si", -1.76, 1.09, 0.71], ["Si", 0.03, 0.07, -2.2], ["Si", 0.3, -2.0, 0.87], ["Si", 1.8, 1.06, 0.71], ["C", -1.88, -2.21, -0.39], ["C", -1.54, 0.98, 2.55], ["C", 0.04, -1.72, -2.63], ["C", -1.53, 2.77, 0.0], ["C", -1.54, 0.98, -2.59], ["C", 0.1, -1.73, 2.65], ["C", 1.6, 2.74, -0.01], ["C", 1.73, -2.66, -0.01], ["C", 1.62, 0.98, 2.56], ["C", -1.03, -2.99, 0.34], ["C", -3.18, 0.19, -0.03], ["C", 1.6, 0.99, -2.58]], "0, not settled": [["Si", 0.32, -1.98, 0.87], ["Si", -1.75, 1.11, 0.69], ["Si", 0.03, 0.08, -2.19], ["Si", 1.79, 1.09, 0.69], ["C", -1.88, -2.16, -0.42], ["C", -1.53, 1.01, 2.54], ["C", -1.01, -2.96, 0.32], ["C", 0.12, -1.7, 2.66], ["C", 0.05, -1.71, -2.65], ["C", 1.76, -2.63, -0.02], ["C", -1.52, 1.01, -2.6], ["C", -1.52, 2.8, -0.01], ["C", 1.63, 1.01, 2.55], ["C", -3.19, 0.22, -0.04], ["C", 1.6, 2.76, -0.02], ["C", 3.2, 0.12, -0.01]], "-1, not settled": [["Si", -1.76, 1.1, 0.68], ["Si", 0.01, 0.09, -2.19], ["Si", 0.28, -2.04, 0.75], ["Si", 1.79, 1.09, 0.68], ["C", -1.86, -2.02, -0.3], ["C", 0.06, -1.71, 2.57], ["C", 0.04, -1.69, -2.65], ["C", -1.56, 1.02, 2.53], ["C", -0.86, -3.05, -0.1], ["C", 1.6, 1.02, 2.54], ["C", -1.52, 2.8, -0.02], ["C", -1.55, 1.02, -2.6], ["C", 1.6, 2.76, -0.02], ["C", 1.82, -2.63, -0.01], ["C", 3.2, 0.12, -0.02], ["C", 1.58, 1.02, -2.6]]}}}, "notes": {"on all the methods": ["Charges from +5 to −3 were calculated, in a supercell of 96 atoms whose images lie 10.1 Å apart. There, at one mean-value k-point, away from Γ, VASP relaxed 188 defect structures with PBEsol, and then, with r²SCAN, the best at each charge that the defect held. A relaxation stops, often at its first step in the second functional, once it is predicted to gain under 4 meV more in the first or 8 meV in the second (16 after its first step), and that gain is counted. One that runs out of steps may have up to 50 meV left. The size correction (after Kumagai and Oba) uses a static permittivity of 9.8 to 10.4 by axis. Of the structures in PBEsol, 96 began from random places, at charges of +5, +4, +3, +2, +1, 0, −1 and −2, and ten of these came to no usable end. Where PBEsol left other forms near the best there, the lowest few were relaxed in r²SCAN too. Last, 17 in PBEsol began from the best structure of a nearby charge, which led to a lower state at a charge of +2, +1, 0 and −1. That stage, with its finds carried to nearby charges, lowered the first supercell's own state by 0.43 eV at +3, 1.69 eV at +2, 1.92 eV at +1, 1.41 eV at 0 and 1.13 eV at −1.", "Only its likeliest places and some random ones were calculated, so a lower one may have been missed.", "A guest that takes a host atom's site, and leaves that atom between the others, can count as this defect too, but the search often misses such forms. The values aren't compared with those of the two as separate defects, which may cost less.", "At a charge of +5 it has in effect taken one Si's site in the first supercell, so the atom without a site is the host's.", "At a charge of +2, +1, 0 and −1 it has in effect taken one C's site in the first supercell, so the atom without a site is the host's.", "Only the nearest neighbours are listed, so longer bonds may be left out.", "Every value leaves out spin–orbit coupling, which in r²SCAN hardly changes the host's gap.", "The host was relaxed with its symmetry kept. On a coarser k-mesh that both codes took, VASP's gap with the supercell's PAW files differs from our DFT code's in HSE06 by +0.004 eV (+0.1%), and in DD-RSH-CAM by +0.027 eV (+0.8%).", "DD-RSH-CAM's share of exact exchange comes from the electronic permittivity in r²SCAN, and wasn't made self-consistent. Fitted to the screening in the random-phase approximation on r²SCAN's bands, its inverse range is 1.45 Å⁻¹.", "The search can still miss a lower structure. In 91 settled defects of a random sample, twelve further random starting structures at each charge that they held lowered the least energy at some Fermi level by over 0.1 eV in 11, in r²SCAN's first supercell. The median of those falls was 0.4 eV (17% of the gap), and the largest 1.9 eV. Counting unstable charges too, 27 of 424 states fell by over 0.1 eV. This record's values include no such further random structures.", "At a charge of +3, the search's last stage replaced its earlier state, for a gain of under 0.5 eV. That earlier state could still be the lower in a larger supercell or a hybrid.", "To scale any error here, 0.1 eV is 3.2% of this crystal's gap in HSE06. The tests and other runs of ours that the methods' notes cite mostly used earlier builds of the programs."], "on r²SCAN": ["Aligned by the mean electrostatic potential, HSE06's valence-band top lies 0.48 eV below r²SCAN's, and its conduction-band bottom 0.05 eV above r²SCAN's, whose gap is 2.61 eV with the supercell's settings. Unless it is said below, a deep level stays put while those edges move, so its depth changes by that edge's shift.", "With r²SCAN, VASP also relaxed the states that are stable or nearly so in a larger supercell, of 184 atoms whose images lie 13.0 Å apart, and corrected them likewise. That changed their energies by +0.18 eV at +5, +0.22 eV at +4, −0.17 eV at +3, −0.13 eV at +2, −0.10 eV at +1, −0.09 eV at 0 and −0.11 eV at −1. The results include those changes, while the structures and the relaxation that follows a capture are the first cell's. Any other charge takes the change of the nearest one that was repeated. Counting from the valence-band top, the first cell alone gave (+5/+2) at 0.84 eV; (+2/+1) at 1.13 eV; (+1/0) at 2.37 eV; (0/−1) at 2.73 eV. Not all of that is settled. A still larger cell might move (+5/+2) and the formation energy by up to as much again, either way.", "At a charge of −1, it has 4 Si at 2.19 Å, and one C atom has moved 2.9 Å away from it, and two C have formed a bond of 1.45 Å. At a charge of 0, with one unpaired electron and 56% of the atoms' spin on one C, it has 4 Si at 2.18 to 2.21 Å, and one C atom has moved 3.0 Å away from it, and two C have formed a bond of 1.39 Å. At a charge of +1, with two unpaired electrons and 67% of the atoms' spin on two C, it has 4 Si at 2.20 Å, and one C atom has moved 3.0 Å away from it, and two C have formed a bond of 1.37 Å. At a charge of +2, with one unpaired electron and 54% of the atoms' spin on one C, it has 4 Si at 2.18 to 2.21 Å, and one C atom has moved 3.0 Å away from it, and two C have formed a bond of 1.32 Å. At a charge of +5, it has 4 C at 1.92 Å, and one Si atom has moved 3.8 Å away from it.", "At a charge of +2 the defect can capture an electron from the conduction-band bottom, which frees 1.98 eV. The atoms then move, by 0.8 amu^½ Å in mass-weighted distance, and give 0.40 eV to phonons, so the emission peaks at 1.59 eV. Of that relaxation, 0.09 eV is the correction for the cell's size, mostly for the ions' polarisation beyond it. The motion and its forces are only those within the cell. By the forces that set off that motion, the phonons' mean energy is 118 meV, and so the Huang–Rhys factor is 3.3. That makes the band 0.51 eV wide at half its height in the cold, and 0.51 eV at 300 K. The two states' parabolas cross 1.6 eV up, which is the classical barrier to capture without light. Any error in HSE06's gap passes into these energies. Stiff modes rule the phonons' mean energy, so the Huang–Rhys factor is a lower bound. In our tests of an earlier version of this method in GaN, emission peaks were 0.15 to 0.9 eV too low, or 4 to 26% of its gap.", "At a charge of +5 the correction for the cell's size is 4.8 eV. It takes the charge as a point, and hasn't been tested here at so high a charge, so what rests on that state is less sure than usual.", "The closed shell at a charge of +3 came out unstable beside a stable open one, from whose structure it may not have been started. So a lower form or spin of it may have been missed, and its energy and levels aren't settled.", "These numbers aren't settled, and are only for information. The charges that came out stable are +5, +2, +1, 0 and −1. With the Fermi level at the valence-band top, the formation energy came out at 6.11 eV at a charge of +3. Counted from the valence-band top, the runs put the level (+5/+2) at 0.73 eV.", "With the Fermi level at the valence-band top, the formation energy is 17.46 eV at a charge of −2 and 20.82 eV at −3. By these runs those charges are never stable, and in a larger cell the defect may not keep them.", "The size correction reaches 4.8 eV in the first supercell, so the energy at a charge of +5, +4 and +3 is less sure. Its structure at a charge of +3 isn't described here, and may differ by bonds that are broken or made. HSE06 often makes so wide a gap too narrow, by a few tenths of an eV or, in the widest, by over 2 eV, so levels may lie further from one edge or both than is given, and one just inside the true gap may be missed. The edges' error also passes into the formation energies of charged states, and of those with a shallow or localised carrier.", "The chemical potentials rest on energies at 0 K in r²SCAN, by our DFT code, of the elements, the host and any competing phases, each relaxed within its symmetry and searched for lower magnetic states in small cells. Those phases were picked from lists of known and predicted crystals by earlier calculations and learned potentials' estimates, so one may have been missed. Unmeasured cells that seem to be only the host with a little of the guest weren't counted."], "on HSE06": ["Our DFT code then relaxed the perfect cell and ten of the defect's structures in HSE06, on the same lattice. The perfect cell's atoms hardly moved. The valence-band top and the gap of 3.14 eV are HSE06's by our DFT code for the crystal's own cell, whose atoms were relaxed likewise, but on a k-mesh and with its symmetry kept. That hardly changed the gap.", "The study in r²SCAN has these doubts. The closed shell at a charge of +3 came out unstable beside a stable open one, from whose structure it may not have been started. So a lower form or spin of it may have been missed, and its energy and levels aren't settled. The hybrid started only from its structures, so a level beside a charge of +3 isn't settled here either.", "At each structure's end our DFT code searched for a lower electronic state, with the net spin free. The atoms were held in that search, so it can miss a state that is lower only once they have moved. For the states that count it found none more than 0.03 eV lower.", "With r²SCAN, VASP also relaxed the states that are stable or nearly so in a larger supercell, of 184 atoms whose images lie 13.0 Å apart, and corrected them likewise. That changed their energies by +0.18 eV at +5, +0.22 eV at +4, −0.17 eV at +3, −0.13 eV at +2, −0.10 eV at +1, −0.09 eV at 0 and −0.11 eV at −1. HSE06 wasn't run in that cell, and its energies at those charges are given the same changes. A still larger cell might move a level by up to as much again, either way. Any other charge takes the change of the nearest one that was repeated.", "As the Fermi level rises through the gap, the defect's charge seems to go from +5 to +2, then +1, then 0, then −1. (+5/+2) isn't settled, and came out 0.75 eV above the valence-band top and 2.38 eV below the conduction-band bottom. It takes more than one electron at once (negative U), and there the charge +4 lies 0.79 eV higher and +3 lies 0.45 eV higher. (+2/+1) lies 1.08 eV above the valence-band top and 2.05 eV below the conduction-band bottom. (+1/0) lies 2.23 eV above the valence-band top and 0.91 eV below the conduction-band bottom. (0/−1) lies 2.53 eV above the valence-band top and 0.61 eV below the conduction-band bottom.", "Counting from the valence-band top, the study from r²SCAN's energies, in the same gap, has (+5/+2) at 0.73 eV; (+2/+1) at 1.16 eV; (+1/0) at 2.38 eV; (0/−1) at 2.72 eV. Not all of that study's levels are settled.", "At a charge of −1, it has 4 Si at 2.21 Å, and one C atom has moved 2.9 Å away from it, and two C have formed a bond of 1.45 Å. At a charge of 0, with one unpaired electron and 44% of the atoms' spin on one C, it has 4 Si at 2.19 to 2.23 Å, and one C atom has moved 3.0 Å away from it, and two C have formed a bond of 1.39 Å. At a charge of +1, with two unpaired electrons and 53% of the atoms' spin on two C, it has 4 Si at 2.21 Å, and one C atom has moved 3.0 Å away from it, and two C have formed a bond of 1.36 Å. At a charge of +2, with one unpaired electron and 40% of the atoms' spin on one C, it has 4 Si at 2.20 to 2.23 Å, and one C atom has moved 3.0 Å away from it, and two C have formed a bond of 1.31 Å. At a charge of +5, it has 4 C at 1.91 Å, and one Si atom has moved 3.8 Å away from it.", "The defect's own relaxation in HSE06 gained 0.01 eV at +5, 0.01 eV at +4, 0.05 eV at +3, 0.03 eV at +2, 0.02 eV at +1, 0.02 eV at 0, 0.02 eV at −1, 0.01 eV at −2 and 0.02 eV at −3.", "At a charge of +2 the defect can capture an electron from the conduction-band bottom, which frees 2.05 eV. The atoms then move, by 0.9 amu^½ Å in mass-weighted distance, and give 0.45 eV to phonons, so the emission peaks at 1.61 eV. Of that relaxation, 0.09 eV is the correction for the cell's size, mostly for the ions' polarisation beyond it. The motion and its forces are only those within the cell. By the forces that set off that motion, the phonons' mean energy is 118 meV, and so the Huang–Rhys factor is 3.8. That makes the band 0.54 eV wide at half its height in the cold, and 0.54 eV at 300 K. The two states' parabolas cross 1.5 eV up, which is the classical barrier to capture without light. Any error in HSE06's gap passes into these energies. Stiff modes rule the phonons' mean energy, so the Huang–Rhys factor is a lower bound. This hybrid's light, as it's calculated here, wasn't checked against measurement.", "At a charge of +5 the correction for the cell's size is 3.5 eV. It takes the charge as a point, and hasn't been tested here at so high a charge, so what rests on that state is less sure than usual.", "HSE06 often makes so wide a gap too narrow, by a few tenths of an eV or, in the widest, by over 2 eV, so levels may lie further from one edge or both than is given, and one just inside the true gap may be missed.", "The search can miss holes that are trapped on separate anions, and the hybrid was given a further start for them only where its notes say so, on one choice of atoms. So a state with several holes may lie lower than any here, by some tenths of an eV or more, which would move or add levels on the valence band's side."], "on DD-RSH-CAM": ["Our DFT code then relaxed the perfect cell and ten of the defect's structures in DD-RSH-CAM, on the same lattice. The perfect cell's atoms hardly moved. The valence-band top and the gap of 3.34 eV are DD-RSH-CAM's by our DFT code for the crystal's own cell, whose atoms were relaxed likewise, but on a k-mesh and with its symmetry kept. That hardly changed the gap. DD-RSH-CAM's share of exact exchange falls from 100% at short range to 15% at long range, which is the inverse of the crystal's electronic permittivity, and is half way between at 0.3 Å.", "The study in r²SCAN has these doubts. The closed shell at a charge of +3 came out unstable beside a stable open one, from whose structure it may not have been started. So a lower form or spin of it may have been missed, and its energy and levels aren't settled. The hybrid started only from its structures, so a level beside a charge of +3 isn't settled here either.", "At each structure's end our DFT code searched for a lower electronic state, with the net spin free. The atoms were held in that search, so it can miss a state that is lower only once they have moved. For the states that count it found none more than 0.03 eV lower.", "With r²SCAN, VASP also relaxed the states that are stable or nearly so in a larger supercell, of 184 atoms whose images lie 13.0 Å apart, and corrected them likewise. That changed their energies by +0.18 eV at +5, +0.22 eV at +4, −0.17 eV at +3, −0.13 eV at +2, −0.10 eV at +1, −0.09 eV at 0 and −0.11 eV at −1. DD-RSH-CAM wasn't run in that cell, and its energies at those charges are given the same changes. A still larger cell might move a level by up to as much again, either way. Any other charge takes the change of the nearest one that was repeated.", "As the Fermi level rises through the gap, the defect's charge seems to go from +5 to +2, then +1, then 0, then −1. (+5/+2) isn't settled, and came out 0.90 eV above the valence-band top and 2.44 eV below the conduction-band bottom. It takes more than one electron at once (negative U), and there the charge +4 lies 0.72 eV higher and +3 lies 0.44 eV higher. (+2/+1) lies 1.24 eV above the valence-band top and 2.10 eV below the conduction-band bottom. (+1/0) lies 2.38 eV above the valence-band top and 0.96 eV below the conduction-band bottom. (0/−1) lies 2.69 eV above the valence-band top and 0.65 eV below the conduction-band bottom.", "Counting from the valence-band top, the study from r²SCAN's energies, in HSE06's gap of 3.1 eV, has (+5/+2) at 0.73 eV; (+2/+1) at 1.16 eV; (+1/0) at 2.38 eV; (0/−1) at 2.72 eV. That puts (+5/+2) 2.41 eV, (+2/+1) 1.98 eV, (+1/0) 0.76 eV and (0/−1) 0.42 eV below HSE06's conduction-band bottom. Not all of that study's levels are settled.", "At a charge of −1, it has 4 Si at 2.21 Å, and one C atom has moved 2.9 Å away from it, and two C have formed a bond of 1.45 Å. At a charge of 0, with one unpaired electron and 44% of the atoms' spin on one C, it has 4 Si at 2.20 to 2.23 Å, and one C atom has moved 3.0 Å away from it, and two C have formed a bond of 1.39 Å. At a charge of +1, with two unpaired electrons and 53% of the atoms' spin on two C, it has 4 Si at 2.21 Å, and one C atom has moved 3.0 Å away from it, and two C have formed a bond of 1.36 Å. At a charge of +2, with one unpaired electron and 41% of the atoms' spin on one C, it has 4 Si at 2.20 to 2.23 Å, and one C atom has moved 3.0 Å away from it, and two C have formed a bond of 1.31 Å. At a charge of +5, it has 4 C at 1.91 Å, and one Si atom has moved 3.8 Å away from it.", "The defect's own relaxation in DD-RSH-CAM gained 0.00 eV at +5, 0.01 eV at +4, 0.05 eV at +3, 0.03 eV at +2, 0.03 eV at +1, 0.02 eV at 0, 0.02 eV at −1, 0.01 eV at −2 and 0.02 eV at −3.", "At a charge of +2 the defect can capture an electron from the conduction-band bottom, which frees 2.10 eV. The atoms then move, by 0.8 amu^½ Å in mass-weighted distance, and give 0.43 eV to phonons, so the emission peaks at 1.67 eV. Of that relaxation, 0.09 eV is the correction for the cell's size, mostly for the ions' polarisation beyond it. The motion and its forces are only those within the cell. By the forces that set off that motion, the phonons' mean energy is 118 meV, and so the Huang–Rhys factor is 3.6. That makes the band 0.53 eV wide at half its height in the cold, and 0.54 eV at 300 K. The two states' parabolas cross 1.6 eV up, which is the classical barrier to capture without light. Any error in DD-RSH-CAM's gap passes into these energies. Stiff modes rule the phonons' mean energy, so the Huang–Rhys factor is a lower bound. This hybrid's light, as it's calculated here, wasn't checked against measurement.", "At a charge of +5 the correction for the cell's size is 3.5 eV. It takes the charge as a point, and hasn't been tested here at so high a charge, so what rests on that state is less sure than usual.", "The search can miss holes that are trapped on separate anions, and the hybrid was given a further start for them only where its notes say so, on one choice of atoms. So a state with several holes may lie lower than any here, by some tenths of an eV or more, which would move or add levels on the valence band's side."]}, "run_times": ["HSE06 single point, with a search for lower states, in our DFT code, 2 runs (96 to 97 atoms): 147 to 233 s each on 8 vCPUs (AMD EPYC).", "HSE06 relaxation, with a search for lower states, in our DFT code, 6 runs (96 to 97 atoms): 65 to 708 s each on 8 vCPUs (AMD EPYC).", "HSE06 band edges of the host in our DFT code, 2 runs (8 atoms): 6 to 9 s each on 16 vCPUs (AMD EPYC).", "HSE06 relaxation of the host's own cell in our DFT code (8 atoms): 11 s on 8 vCPUs (AMD EPYC).", "HSE06 relaxation, with a search for lower states, in our DFT code, 5 runs (97 atoms): 14 to 21 s each on one H200.", "DD-RSH-CAM single point, with a search for lower states, in our DFT code, 2 runs (96 to 97 atoms): 237 to 267 s each on 8 vCPUs (AMD EPYC).", "DD-RSH-CAM relaxation, with a search for lower states, in our DFT code, 6 runs (96 to 97 atoms): 75 to 1,086 s each on 8 vCPUs (AMD EPYC).", "DD-RSH-CAM band edges of the host in our DFT code, 2 runs (8 atoms): 7 to 9 s each on 16 vCPUs (AMD EPYC).", "DD-RSH-CAM relaxation of the host's own cell in our DFT code (8 atoms): 19 s on 8 vCPUs (AMD EPYC).", "DD-RSH-CAM relaxation, with a search for lower states, in our DFT code, 5 runs (97 atoms): 18 to 44 s each on one H200.", "HSE06 single point of a reference in our DFT code (2 atoms): 54 s on 8 vCPUs (AMD EPYC).", "r²SCAN single point, with a search for lower states, in our DFT code, 6 runs (96 to 97 atoms): 29 to 70 s each on 8 vCPUs (AMD EPYC, Intel Xeon).", "r²SCAN single point of a reference in our DFT code (2 atoms): 5 s on 8 vCPUs (AMD EPYC).", "G₀W₀ of the host in our DFT code (8 atoms): 7 s on 16 vCPUs (AMD EPYC).", "G₀W₀ of a doped supercell in our DFT code (97 atoms): 104 s on 16 vCPUs (Intel Xeon)."]}